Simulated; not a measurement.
{"formula": "YCu4Au", "space_group": "F-43m", "property": "electric field gradients and quadrupole couplings", "method": {"name": "r²SCAN", "program": "dft", "known_error": "In our tests on 74 crystals, 83 quadrupole couplings of various elements lay typically 10% from the measured ones, and within 25% four times in five, though small ones can be far off."}, "notes": ["The gradients are for atoms at rest. Vzz is the tensor's principal value of largest size. A coupling is the size of eQVzz/h, for the isotope's tabulated quadrupole moment Q (Stone, IAEA, INDC(NDS)-0833, 2021).", "Spin–orbit coupling is left out, which can move the gradients at and beside Au. In our tests it moved some heavy elements' by next to nothing, and Bi's in Bi₂Se₃ by over half."], "values": {"sites": {"Y": {"Vzz_1e21_V_per_m2": 0.0}, "Cu": {"Vzz_1e21_V_per_m2": -3.68, "asymmetry": 0.0, "Vzz_axis": "along ⟨111⟩", "isotope": "63Cu", "quadrupole_coupling_size_MHz": 19.6, "highest_NQR_line_MHz": 9.79}, "Au": {"Vzz_1e21_V_per_m2": 0.0}}}, "structure": {"cell": {"a": 7.068}, "sites": [["Y", "4a", 0, 0, 0], ["Cu", "16e", 0.624, 0.624, 0.624], ["Au", "4c", 0.25, 0.25, 0.25]], "relaxed_in": "r²SCAN", "starting_structure": "a calculated one from the Open Quantum Materials Database"}, "ground_state": {"method": "r²SCAN", "program": "dft", "energy_above_hull_meV_per_atom": 0, "magnetic_order": "none"}, "notes_on_the_results": {"notes": ["Among the atoms of Cu, Vzz lies along 4 different directions.", "By Löwdin's projections, Cu's d orbitals hold 9.76 electrons, and dxy + dx²−y² − (dxz + dyz)/2 − dz² is 0.00, with z along the axis of Vzz. These counts move charge from anions to cations, so they compare only between sites with like neighbours, and to about 0.03 electron. A positive imbalance makes Vzz more positive, but uneven p orbitals, which aren't counted, often outweigh it."]}, "run_times": {"this_property": ["r²SCAN single point with electric field gradients, 2 runs (6 atoms): 16 s (13×13×13 k-mesh) and 26 s (17×17×17 k-mesh) on 4 vCPUs (AMD EPYC).", "r²SCAN single point (6 atoms, 1,024 k-points): 13 s on 4 vCPUs (AMD EPYC).", "Together these used 3.7 vCPU-minutes."]}}